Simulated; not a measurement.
{"formula": "BaCaTiO4", "space_group": "P2_1/m", "property": "refractive index and optical absorption", "method": {"name": "r²SCAN by independent particles, moved to HSE06's gap, without excitons, local fields, phonons or spin–orbit coupling", "program": "dft", "known_error": "In our tests on 54 crystals with direct gaps over 1.2 eV, it missed the refractive index measured below the gap by 3% on average, while Abbe numbers were about a quarter too high, and absorption near the edge was often only half the measured."}, "notes": ["The onsets share the error of HSE06's gap. In our tests on 35 oxides of early transition metals to which it gave over 4 eV, HSE06's gap was always wider than the measured one, mostly an edge of absorption, by 1.0 eV on average.", "The remaining notes are on the crystal's structure and ground state.", "In a wide-gap oxide of Ti, V, Nb, Ta, Mo or W, the gap in r²SCAN is typically 0 to 15% below the measured edge of absorption, by our tests."], "structure": {"cell": {"a": 5.854, "b": 5.942, "c": 7.116, "beta": 108.02}, "sites": [["Ba", "2e", 0.2229, 0.25, 0.4374], ["Ca", "2e", 0.3132, 0.25, 0.9643], ["Ti", "2e", 0.7648, 0.25, 0.831], ["O", "2e", 0.9528, 0.25, 0.6696], ["O", "2e", 0.9672, 0.25, 0.0759], ["O", "4f", 0.4497, 0.5173, 0.2122]], "relaxed_in": "r²SCAN", "starting_structure": "a calculated one from the Alexandria database"}, "values": {"refractive_index_at_long_wavelengths": 1.85, "electronic_permittivity": 3.42, "refractive_index_at_589_nm": 1.88, "refractive_index_at_589_nm_by_polarisation": {"along b": 1.83, "at 16° from c": 1.9, "at 34° from a": 1.92}, "birefringence_at_long_wavelengths": 0.078, "birefringence_at_589_nm": 0.084, "abbe_number": 37, "onset_of_direct_absorption_at_1_per_μm_eV": 5.84, "onset_above_band_gap_eV": 0.16, "onset_of_direct_absorption_at_10_per_μm_eV": 6.22, "direct_absorption_at_589_nm_per_μm": 0, "efficiency_of_an_ideal_solar_cell_0.5_μm_thick_by_direct_absorption_percent": 0.0}, "ground_state": {"method": "r²SCAN", "program": "dft", "energy_above_hull_meV_per_atom": 98, "magnetic_order": "none"}, "notes_on_the_results": {"notes": ["Every transition is moved up by 0.94 eV, which makes the least direct gap 5.74 eV, as in HSE06. The band gap in HSE06 is 5.69 eV, and without phonons nothing is absorbed between the two.", "The transition across r²SCAN's least direct gap, at Γ, is weak: its Kane energy 2|p|²/m is 0.93 eV, as a mean over polarisations. The first transition at that point whose mean Kane energy is 1 eV or more lies 0.83 eV higher.", "Some polarisation reaches 1 per μm at 5.76 eV, and at 6.20 eV all of them do, a spread of 0.44 eV. The first polarisation lies along b and the last at 12° from a, 90° apart.", "Up to 13 eV, the mean ε₂, smoothed by 0.1 eV, has peaks of 3.9 at 6.8 eV and 5.6 at 8.8 eV."]}, "run_times": {"this_property": ["HSE06 single point with band energies (14 atoms, 24 k-points, bands at 5 k-points): 14 s on 16 vCPUs (AMD EPYC).", "r²SCAN single point with independent-particle optics (14 atoms, 72 k-points, 36-point k-mesh for the optics, 134 bands, k·p interpolation between the k-points): 79 s on 4 vCPUs (AMD EPYC).", "r²SCAN single point with independent-particle optics (14 atoms, 72 k-points, 1 k-point for the optics, 60 empty bands): 24 s on 4 vCPUs (AMD EPYC).", "Together these used 11 vCPU-minutes."]}}